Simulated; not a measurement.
{"defect": "one of the stack's own Si–Si bonds", "passivant": "N", "place": "1.9 Å into the Si from interface 1, Si(001) under SiO₂", "stack": "SiO₂ on Si(001) (model 2)", "series": ["the passivants of one bond (at Si5–Si120, one of the stack's own Si–Si bonds) in a stack of SiO₂ on Si(001) (model 2), by the passivant"], "model": "The clean cell has 257 atoms and is 12.2 × 12.2 Å in the plane. It repeats 18 Å of Si and 12 Å of amorphous SiO₂, with no vacuum. In the plane the Si has r²SCAN's lattice constant (a = 5.444 Å). The film is one small, fully bonded network of about 2.2 g/cm³, which stands in for the glass. The channel's atoms with one, two and three bonds to O number 5, 4 and 3 at interface 1, and 3, 4 and 5 at interface 2. The cell is one of 48 networks that were annealed by switching bonds under a model of springs, with six H atoms on chosen sorts of site. The learned potential PET-MAD relaxed the lowest, and r²SCAN chose among eight for a low energy, a clean gap, a small field in the channel and a usual density. The cell was aged until 47 anneals and pushes with PET-MAD proposed nothing that r²SCAN put 0.01 eV lower. r²SCAN then relaxed its atoms and its period. A real interface has many local structures, and this is only one.", "method": "Plane-wave PAW DFT in our DFT code, with waves that fade out about a cutoff of 510 eV and end at 561, the one k-point (¼, ¼, ¼) and 0.01 eV of Gaussian smearing. The meta-GGA r²SCAN and the screened hybrid HSE06 each relaxed all the atoms, at a fixed lattice. The learned potential PET-MAD, which knows no charge, relaxed 44 starts of the bare defect and 134 with the passivant, and proposed their forms. Rough neutral single points, and then the relaxed states' orbitals, suggested which charges could be stable with the Fermi level between about -0.3 and 1.4 eV on HSE06's scale below. No charge past ±4 was tried, nor past ±2 in a cell that differs from the clean one only by an O atom or an added H. r²SCAN relaxed the likeliest forms, and any that were built by rule, with the charge +2, +1 or 0 when bare and +1, 0 or −1 with the passivant. In each charge that the bare defect or the passivated one held, it also relaxed any new form among the lowest two that another learned potential found from those forms and 32 or more distortions. For the bare and the passivated defect that search had two rounds, whose starts and forms are counted together, repeats included. The second had more and other distortions, and handed up to twice as many forms to r²SCAN. HSE06 relaxed the lowest of them, and further starts. Each charge's lowest state was then solved again with a free spin and a search for lower electronic states. A charge counts only if it stays at the defect, and its periodic images are removed by this study's own solution of Komsa and Pasquarello's model for layered dielectrics. The single points are only of the charges that HSE06 holds. So small a cell can't show a shallow level. A layer's band edges are calculated apart, in the same functional on a k-mesh, and lined up by the potential at its inner atoms. They are the bulk material's, and lack a thin layer's confinement, though a monolayer's are those of the lone sheet. A crystal's have r²SCAN's shift from spin–orbit coupling, which nothing else has, and a glass's lie in the tails of its bands. No energy has vibrations or temperature.", "known_errors": "Against 10 measured activation energies of H₂'s reaction with dangling bonds and of the H's loss, with zero-point terms, HSE06 was 0.35 eV off on average (16% of their size). That missed our marks, but beat predicting no change between like cases. The others' mean misses were: HISS 0.36 eV (17%), r²SCAN 0.39 eV (18%). At the Si and Ge of a channel, its barriers counted from H₂ in the gas were on average 0.33 eV too low (21%), and its energies to free an H atom 0.48 eV too high (18%). Some of the measured barriers count from H₂ dissolved in the oxide, which could move that first error by 0.1 eV (6%) either way. Those are all in Si, SiGe, SiC or SiO₂, and no other material's, passivant's or step's energy was checked. r²SCAN's anharmonic X–H stretches were on average 2.6% from 12 measured ones, some of them on free surfaces. That failed our check, as it did no better between like cases than predicting no change. Against 10 measured levels of dangling bonds at Si and SiC under SiO₂, HSE06 was 0.58 eV off on average (28% of the gap). That failed our check, as it did no better between like cases than predicting no change. On Si its +1/0 levels were on average 0.31 eV too low (28%), and its 0/−1 levels 0.13 eV too high (12%). On SiC those of a C adatom over a second-layer C, which may not be the measured centre, were 2.01 eV too high (62%). Against 46 measured levels of main-group defects in bulk crystals, placed in the middle of such stacks' channels, HSE06 gave a value for 43, and was 0.13 eV off on average (7% of the gap). That missed our marks, but beat predicting no change between like cases. Against 24 measured levels of transition metals placed likewise, HSE06 was 0.18 eV off on average (13% of the gap). That passed our check. Against 9 measured levels in insulators, which are less surely assigned, HSE06 gave a value for 7, and was 0.54 eV off on average (8% of the insulator's calculated gap), mostly too low. That missed our marks, but beat predicting no change between like cases. Against 36 measured valence offsets at insulators, HSE06 was 0.73 eV off on average (36% of their size), mostly too low. That missed our marks, but beat predicting no change between like cases. HSE06's isotropic hyperfine couplings were a median of 22% from 9 measured ones. That missed our marks, but beat predicting no change between like cases. This stack's HSE06 barrier for holes from Si into amorphous SiO₂, as a mean over its interfaces, is 0.73 eV (16%) under the median of 4 laboratories' measurements. This stack's HSE06 barrier for electrons from the valence edge of Si into amorphous SiO₂, as a mean over its interfaces, is 0.51 eV (12%) under the median of 2 laboratories' measurements. A 4×4 k-mesh moved r²SCAN's formation energies of seven defects by up to 0.03 eV (about 1%) in a stack on Si that is 12 Å wide, and a Si vacancy's by 0.18 eV (about 5%) in one of 11 Å. The search for forms had one round unless the method says two, and it can miss a lower one, above all in a glass. After one round, a harder search put some charge over 0.1 eV lower in r²SCAN in 18 of 70 random defects, by 0.55 eV on average (19% of those formation energies) and up to 1.3. After two, a third round did so in 8 of 50 others, by 0.47 eV on average (23% of those formation energies) and up to 1.0. A state with fewer than two unpaired electrons had our DFT code's light search for lower electronic states, and its standard one lowered none of 180 such states. In 139 defects, VASP's r²SCAN levels on the same structures differed by 0.02 eV on average (0.8% of the first layer's HSE06 gap). In 73 cases drawn at random, a wider search from another seed found a passivated form over 0.1 eV lower in r²SCAN for 21, by up to 3.44 eV (74% of its binding energy). In 69 cases, VASP's r²SCAN binding energy on the same structures differed by 0.03 eV on average (0.5%).", "notes": ["In HSE06's charge +1 the named bond is still whole, and another has broken.", "Bare: At a level outside the gap of Si, one of the two charges would in time give its carrier to those bands. It stays at the defect here, since this thin cell's gap is wider or its own atoms hold it.", "With the passivant: In charge −1 the atoms ended in different forms in HSE06 and r²SCAN, so part of their difference is one of structure.", "With the passivant: In HSE06's charge −1 the defect's rebonding has left Si89 short of a bond, about 5 Å away and 6.4 Å into the Si from interface 1, Si(001) under SiO₂. A carrier on such an atom counts as staying at the defect, but the place given and the model of the images don't follow it there. "], "conventions": "Edges, levels and orbitals count from each functional's own valence edge of Si, where that layer comes nearest to the bare defect. A built-in field makes that edge vary with depth, which moves any energy that changes the charge. A binding energy is what it takes to remove the passivant, and a reaction energy is negative where passivation gives energy off. An energy at an edge or at mid-gap has the Fermi level there in Si, and each defect in its lowest held charge. Atoms keep their numbers in the clean stack, added ones follow those, and z runs across the layers. Each near atom is at its periodic image nearest the defect, so a bond may cross the cell's edge. An IAO charge is an atom's charge in our DFT code's intrinsic atomic orbitals.", "band_edges_eV": {"HSE06": {"Si": {"valence": 0.0, "conduction": 1.13}, "amorphous SiO₂": {"valence": -3.76, "conduction": 3.71}}, "HISS": {"Si": {"valence": 0.0, "conduction": 1.41}, "amorphous SiO₂": {"valence": -4.24, "conduction": 4.3}}, "TASK": {"Si": {"valence": 0.0, "conduction": 1.0}, "amorphous SiO₂": {"valence": -3.48, "conduction": 5.02}}, "r²SCAN": {"Si": {"valence": 0.0, "conduction": 0.76}, "amorphous SiO₂": {"valence": -3.16, "conduction": 3.2}}, "G₀W₀ from HSE06, in the bulk crystal, on HSE06's scale, with no like correction to the defect's levels": {"known_error": "G₀W₀'s edges aren't shown to be better than the hybrids'. It has no vertex terms or vibrations, its gap of Si is 1.41 eV, or 26% over the 1.12 measured at room temperature, and a start from r²SCAN made seven crystals' gaps 6 to 15% narrower.", "Si": {"valence": -0.55, "conduction": 0.86}}}, "binding_energy_eV": {"against a free N atom": {"with both in charge +1": {"HSE06": 7.94, "HISS": 8.15, "r²SCAN": 7.9}, "with both in charge 0": {"HSE06": 5.72, "HISS": 5.7, "r²SCAN": 5.76}, "at the valence edge": {"HSE06": 6.6, "HISS": 6.83, "r²SCAN": 6.34}, "at mid-gap": {"HSE06": 6.04, "HISS": 6.12, "r²SCAN": 5.96}, "at the conduction edge": {"HSE06": 5.76, "HISS": 5.7, "r²SCAN": 5.77}}}, "reaction_energy_at_mid-gap_eV": {"exchanging atoms with N₂ molecules": {"HSE06": -1.13, "HISS": -1.43, "r²SCAN": -1.17}, "from NH₃, giving off 3/2 H₂": {"HSE06": -0.02, "HISS": -0.21, "r²SCAN": -0.18}}, "effect on the gap of Si": {"bare, it is neutral across the gap; with the passivant, it has a deep level in the gap": ["HSE06", "HISS", "TASK", "r²SCAN"]}, "lowest_held_charges_as_the_Fermi_level_rises_through_that_gap": {"bare": {"HSE06": ["0"], "HISS": ["0"], "TASK": ["0"], "r²SCAN": ["0"]}, "passivated": {"HSE06": ["+1", "0", "−1"], "HISS": ["+1", "0"], "TASK": ["+1", "0", "−1"], "r²SCAN": ["+1", "0", "−1"]}}, "charge_transition_levels_eV": {"bare": {"+2/+1, which are never the lowest together in HSE06": {"HSE06": -0.16, "HISS": -0.09, "TASK": -0.33, "r²SCAN": -0.25}, "+2/0": {"HSE06": -0.75, "HISS": -0.71, "TASK": -1.04, "r²SCAN": -0.91}, "+1/0, which are never the lowest together in HSE06": {"HSE06": -1.34, "HISS": -1.33, "TASK": -1.75, "r²SCAN": -1.56}}, "passivated": {"+1/0": {"HSE06": 0.88, "HISS": 1.13, "TASK": 0.63, "r²SCAN": 0.58}, "0/−1": {"HSE06": 1.09, "HISS": 1.44, "TASK": 0.93, "r²SCAN": 0.75}}}, "agreement_of_the_functionals": {"spread_of_the_binding_energy_at_mid-gap": "0.16 eV, or 3% of HSE06's binding energy", "all_give_the_reaction_with_the_elements_one_sign": true}, "bare_at_mid-gap_in_HSE06": [{"charge": "0", "net_spin_moment_mu_B": 0, "atoms": [{"atom": "Si5", "bonds_angstrom": {"O226": 1.615, "O238": 1.634, "Si111": 2.421, "Si120": 2.438}, "bond_angles_degrees": [102.6, 102.8, 105.8, 113.6, 114.5, 116.0], "iao_charge": 1.03, "iao_charge_in_the_clean_stack": 1.03}, {"atom": "Si120", "bonds_angstrom": {"O256": 1.694, "Si109": 2.358, "Si107": 2.374, "Si5": 2.438}, "bond_angles_degrees": [92.4, 106.6, 107.1, 109.7, 112.1, 128.1], "iao_charge": 0.48, "iao_charge_in_the_clean_stack": 0.48}], "distances_across_the_defect_angstrom": {"Si5–Si120": 2.44}, "largest_move_of_a_host_atom_angstrom": {"within 5 Å": 0.01, "beyond": 0.0}, "included_correction_for_periodic_images_eV": 0.0}], "passivated_in_HSE06": [{"charge": "+1", "net_spin_moment_mu_B": 0, "atoms": [{"atom": "N258", "bonds_angstrom": {"Si120": 1.695, "Si5": 1.721, "Si109": 1.748}, "bond_angles_degrees": [99.4, 129.4, 131.0], "iao_charge": -1.11}, {"atom": "Si5", "bonds_angstrom": {"O238": 1.614, "N258": 1.721, "O226": 1.767, "Si111": 2.358}, "bond_angles_degrees": [84.9, 108.1, 109.7, 113.6, 117.7, 121.4], "iao_charge": 1.32, "iao_charge_in_the_clean_stack": 1.03}, {"atom": "Si120", "bonds_angstrom": {"O256": 1.621, "N258": 1.695, "O226": 1.885, "Si107": 2.339}, "bond_angles_degrees": [82.1, 106.7, 112.4, 113.5, 118.1, 118.5], "iao_charge": 1.3, "iao_charge_in_the_clean_stack": 0.48}, {"atom": "Si109", "bonds_angstrom": {"N258": 1.748, "Si119": 2.319, "Si91": 2.329, "Si98": 2.346}, "bond_angles_degrees": [99.0, 104.1, 109.9, 112.4, 114.4, 116.6], "iao_charge": 0.43, "iao_charge_in_the_clean_stack": -0.06}], "distances_across_the_defect_angstrom": {"Si5–Si120": 2.61}, "new_bonds_angstrom": {"Si5–N258": 1.72, "Si109–N258": 1.75, "Si120–O226": 1.89, "Si120–N258": 1.7}, "broken_bonds_angstrom": {"Si109–Si120": 3.13}, "largest_move_of_a_host_atom_angstrom": {"within 5 Å": 1.41, "beyond": 0.55}, "included_correction_for_periodic_images_eV": 0.07, "near_atoms_angstrom": {"N258": [0.13, -0.37, -0.42], "Si120": [-1.17, 0.59, 0.09], "Si5": [1.32, 0.15, 0.71], "O226": [-0.04, 0.89, 1.56], "Si109": [0.24, -1.61, -1.64], "O256": [-2.56, -0.14, 0.48], "O238": [1.94, -1.05, 1.6], "Si107": [-1.26, 2.43, -1.36], "Si111": [3.11, 1.46, -0.1], "Si153": [-0.13, 1.66, 3.08], "Si119": [0.8, -3.4, -0.29], "Si128": [2.56, -2.47, 0.95], "Si91": [1.95, -0.88, -3.05], "Si98": [-1.71, -2.01, -2.9], "Si100": [0.68, 2.79, -2.72], "Si115": [-4.03, -0.67, -0.25], "Si102": [3.72, -0.19, -1.71], "Si96": [-2.95, 1.71, -2.87], "Si106": [-3.51, -2.58, -1.52], "Si86": [-2.33, -0.16, -4.21], "Si105": [-4.79, 1.08, -1.59]}}, {"charge": "0", "net_spin_moment_mu_B": 1, "atoms": [{"atom": "N258", "bonds_angstrom": {"Si120": 1.711, "Si5": 1.729, "Si109": 1.769}, "bond_angles_degrees": [101.6, 126.7, 130.5], "iao_charge": -1.09}, {"atom": "Si5", "bonds_angstrom": {"O226": 1.6, "O238": 1.629, "N258": 1.729, "Si111": 2.367}, "bond_angles_degrees": [105.2, 106.4, 106.9, 109.7, 111.9, 116.2], "iao_charge": 1.4, "iao_charge_in_the_clean_stack": 1.03}, {"atom": "Si120", "bonds_angstrom": {"O256": 1.655, "N258": 1.711, "Si107": 2.319}, "bond_angles_degrees": [111.5, 117.1, 120.9], "iao_charge": 0.91, "iao_charge_in_the_clean_stack": 0.48}, {"atom": "Si109", "bonds_angstrom": {"N258": 1.769, "Si119": 2.308, "Si91": 2.339, "Si98": 2.366}, "bond_angles_degrees": [100.2, 106.4, 109.3, 112.0, 113.4, 115.7], "iao_charge": 0.43, "iao_charge_in_the_clean_stack": -0.06}], "distances_across_the_defect_angstrom": {"Si5–Si120": 3.12}, "new_bonds_angstrom": {"Si5–N258": 1.73, "Si109–N258": 1.77, "Si120–N258": 1.71}, "broken_bonds_angstrom": {"Si5–Si120": 3.12, "Si109–Si120": 2.7}, "largest_move_of_a_host_atom_angstrom": {"within 5 Å": 0.66, "beyond": 0.27}, "hirshfeld_spins": {"Si120": 0.33, "Si107": 0.07, "Si98": 0.07, "O256": 0.06}, "hyperfine_couplings_MHz": [{"atom": "Si120", "isotope": "Si-29", "isotropic": -354.6, "principal_values": [-445.6, -310.3, -307.8]}, {"atom": "Si89", "isotope": "Si-29", "isotropic": -115.5, "principal_values": [-131.8, -107.7, -107.0]}, {"atom": "Si107", "isotope": "Si-29", "isotropic": -91.1, "principal_values": [-103.0, -86.8, -83.7]}, {"atom": "Si98", "isotope": "Si-29", "isotropic": -51.9, "principal_values": [-56.3, -54.5, -45.0]}], "localised_orbitals": [{"eV": 0.29, "spin": "up", "filling": 1.0, "share_on_the_near_atoms": 0.69, "largest_shares": {"Si120": 0.28, "Si107": 0.08, "Si89": 0.07, "Si98": 0.07}}], "included_correction_for_periodic_images_eV": 0.0}, {"charge": "−1", "net_spin_moment_mu_B": 0, "atoms": [{"atom": "N258", "bonds_angstrom": {"Si5": 1.714, "Si120": 1.749, "Si109": 1.762}, "bond_angles_degrees": [99.4, 124.4, 135.0], "iao_charge": -1.08}, {"atom": "Si5", "bonds_angstrom": {"O226": 1.602, "O238": 1.635, "N258": 1.714, "Si111": 2.377}, "bond_angles_degrees": [103.9, 105.3, 108.5, 110.3, 111.6, 116.6], "iao_charge": 1.4, "iao_charge_in_the_clean_stack": 1.03}, {"atom": "Si120", "bonds_angstrom": {"O256": 1.689, "N258": 1.749, "Si107": 2.351, "Si98": 2.606}, "bond_angles_degrees": [92.6, 106.1, 109.4, 114.8, 115.8, 115.9], "iao_charge": 0.78, "iao_charge_in_the_clean_stack": 0.48}, {"atom": "Si89", "bonds_angstrom": {"Si79": 2.372, "Si78": 2.372, "Si99": 2.387}, "bond_angles_degrees": [103.2, 104.2, 105.3], "iao_charge": -0.17, "iao_charge_in_the_clean_stack": 0.0}, {"atom": "Si98", "bonds_angstrom": {"Si106": 2.328, "Si109": 2.328, "Si86": 2.331, "Si120": 2.606}, "bond_angles_degrees": [65.4, 90.0, 93.8, 111.6, 119.6, 123.7], "iao_charge": -0.03, "iao_charge_in_the_clean_stack": 0.0}, {"atom": "Si109", "bonds_angstrom": {"N258": 1.762, "Si119": 2.297, "Si98": 2.328, "Si91": 2.328}, "bond_angles_degrees": [101.5, 102.2, 108.5, 110.9, 115.4, 117.1], "iao_charge": 0.42, "iao_charge_in_the_clean_stack": -0.06}], "distances_across_the_defect_angstrom": {"Si5–Si120": 3.2}, "new_bonds_angstrom": {"Si5–N258": 1.71, "Si98–Si120": 2.61, "Si109–N258": 1.76, "Si120–N258": 1.75}, "broken_bonds_angstrom": {"Si5–Si120": 3.2, "Si89–Si98": 2.65, "Si109–Si120": 2.68}, "largest_move_of_a_host_atom_angstrom": {"within 5 Å": 0.78, "beyond": 0.31}, "localised_orbitals": [{"eV": 0.85, "spin": "both", "filling": 1.0, "share_on_the_near_atoms": 0.54, "largest_shares": {"Si120": 0.17, "Si89": 0.14, "Si98": 0.08, "Si107": 0.06}}], "included_correction_for_periodic_images_eV": 0.04}], "higher_forms_with_the_passivant": {"charge +1": {"r²SCAN": [{"eV_higher": 0.85, "net_spin_moment_mu_B": 0, "new_bonds_angstrom": {"Si5–N258": 1.78, "Si107–N258": 1.82, "Si120–N258": 1.68}, "broken_bonds_angstrom": {"Si5–Si120": 2.93, "Si107–Si120": 2.73}}]}, "charge 0": {"r²SCAN": [{"eV_higher": 0.65, "net_spin_moment_mu_B": 1, "new_bonds_angstrom": {"Si5–N258": 1.76, "Si107–N258": 1.79, "Si120–N258": 1.73}, "broken_bonds_angstrom": {"Si5–Si120": 3.07}}]}, "charge −1": {"HSE06": [{"eV_higher": 0.03, "net_spin_moment_mu_B": 0, "new_bonds_angstrom": {"Si5–N258": 1.62, "Si120–N258": 1.62}, "broken_bonds_angstrom": {"Si5–Si120": 3.07}}], "r²SCAN": [{"eV_higher": 0.11, "net_spin_moment_mu_B": 0, "new_bonds_angstrom": {"Si5–N258": 1.72, "Si98–Si120": 2.63, "Si109–N258": 1.77, "Si120–N258": 1.75}, "broken_bonds_angstrom": {"Si5–Si120": 3.2, "Si109–Si120": 2.67}}, {"eV_higher": 0.16, "net_spin_moment_mu_B": 0, "new_bonds_angstrom": {"Si5–N258": 1.7, "Si120–N258": 1.69, "Si153–N258": 1.99}, "broken_bonds_angstrom": {"Si5–Si120": 3.01}}, {"eV_higher": 0.37, "net_spin_moment_mu_B": 0, "new_bonds_angstrom": {"Si5–N258": 1.73, "Si109–N258": 1.77, "Si120–N258": 1.8}, "broken_bonds_angstrom": {"Si5–Si120": 2.9, "Si109–Si120": 3.15}}, {"eV_higher": 0.75, "net_spin_moment_mu_B": 0, "new_bonds_angstrom": {"Si5–N258": 1.75, "Si96–Si120": 2.56, "Si107–N258": 1.79, "Si120–N258": 1.76}, "broken_bonds_angstrom": {"Si5–Si120": 3.12}}]}}, "run_times": ["r²SCAN relaxation in our DFT code, 15 runs (257 atoms): 52 to 332 s each on 16 vCPUs (AMD EPYC).", "search of the defect's forms with the learned potential PET-MAD, 4 runs (257 to 258 atoms): 235 to 916 s each on 16 vCPUs (AMD EPYC, Intel Xeon).", "r²SCAN single point with a search for lower states in our DFT code, 4 runs (257 atoms): 104 to 185 s each on 16 vCPUs (AMD EPYC).", "r²SCAN rough single points on the proposed forms in our DFT code, 8 runs (257 to 258 atoms): 37 to 284 s each on 16 vCPUs (AMD EPYC, Intel Xeon, Intel Xeon 6975P-C).", "relaxations with a learned potential, and not DFT, 12 runs (257 to 258 atoms): 5 to 14 s each on one shared H100.", "HSE06 relaxation in our DFT code, 2 runs (257 atoms): 20 to 22 s each on one H200.", "HSE06 single point with a search for lower states in our DFT code, 2 runs (257 atoms): 31 to 37 s each on one H200.", "HSE06 relaxation in our DFT code, 2 runs (257 atoms): 328 to 652 s each on 16 vCPUs (AMD EPYC).", "HSE06 single point with a search for lower states in our DFT code, 2 runs (257 atoms): 447 to 534 s each on 32 vCPUs (AMD EPYC).", "HISS single point with a search for lower states in our DFT code, 3 runs (257 atoms): 46 to 57 s each on one H200.", "HISS single point with a search for lower states in our DFT code, 4 runs (257 to 258 atoms): 49 to 55 s each on one H100.", "TASK single point with a search for lower states in our DFT code, 4 runs (257 atoms): 110 to 154 s each on 16 vCPUs (AMD EPYC).", "r²SCAN relaxation in our DFT code, 20 runs (257 to 258 atoms): 12 to 29 s each on one H100.", "r²SCAN single point with a search for lower states in our DFT code, 3 runs (258 atoms): 11 to 15 s each on one H100.", "HSE06 relaxation in our DFT code, 4 runs (258 atoms): 16 to 29 s each on one H100.", "HSE06 single point with a search for lower states in our DFT code, 3 runs (258 atoms): 35 to 48 s each on one H100.", "TASK single point with a search for lower states in our DFT code, 3 runs (258 atoms): 11 to 15 s each on one H100."]}